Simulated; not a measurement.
{"formula": "Eu5Si3H", "space_group": "I422", "property": "a calculation that gave no result", "of": {"calculation": "the vibrations' shifts with pressure"}, "method": {"name": "the vibrations' shifts with pressure, for the crystal as relaxed in r²SCAN", "program": "dft"}, "notes": ["The remaining notes are on the crystal's structure and ground state.", "r²SCAN can make the volume of a compound of divalent Eu 5% too small.", "r²SCAN puts europium's filled 4f states too high, which often closes a gap.", "r²SCAN can choose the wrong magnetic order in a metal."], "caution": "The crystal's structure or ground state is in some doubt; see the notes after the results.", "structure": {"cell": {"a": 7.859, "c": 14.661}, "sites": [["Eu", "4e", 0, 0, 0.2431], ["Eu", "16k", 0.1704, 0.3271, 0.3992], ["Si", "2a", 0, 0, 0], ["Si", "2b", 0, 0, 0.5], ["Si", "8j", 0.1088, 0.6088, 0.25], ["H", "4c", 0, 0.5, 0]], "relaxed_in": "r²SCAN", "starting_structure": "a calculated one from the Materials Project"}, "ground_state": {"method": "r²SCAN", "program": "dft", "energy_above_hull_meV_per_atom": 1, "magnetic_order": "antiferromagnetic", "kind_of_order_is_decided_in_this_method": false}, "notes_on_the_results": {"notes": ["It was stopped before it finished.", "The remaining notes are on the crystal's structure and ground state.", "The crystal's relaxation began in space group I4/mcm with 18 atoms in the primitive cell, and didn't keep that symmetry.", "The magnetic order is undecided, since the lowest states are too close to rank with confidence."]}, "run_times": {"this_calculation": ["r²SCAN relaxation in a fixed cell, 5 runs (36 atoms, 100 k-points, spin-polarised): from 70 s (1 step) to 2.9 min (4 steps) on 16 vCPUs (AMD EPYC), summing to 9.5 min.", "r²SCAN finite-difference Γ-point phonons with their ground state, 2 runs (36 atoms, 100 k-points, spin-polarised): 6.8 to 7.5 h each on 16 vCPUs (Intel Xeon).", "r²SCAN finite-difference Γ-point phonons with their ground state, unfinished (36 atoms, 100 k-points, spin-polarised): 10 h on 16 vCPUs (Intel Xeon).", "Together these used 392 vCPU-hours."]}}